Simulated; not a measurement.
{"material": "Pnma PtSi(011) on P-6m2 MoP(10-11)", "family": "joints between two conductors", "design": {"substrate": "MoP", "film": "PtSi", "fit": 1}, "method": "One abrupt interface between two stoichiometric slabs in vacuum, at 0 K, with the film strained to the substrate. Indices are on the axes of each space group's standard setting. Each crystal was relaxed beforehand in r²SCAN+rVV10 in VASP. The learned potential PET-MAD ranked its faces and endings, and with D3 chose the arrangement, and but for magnetic metals and some other magnets set the film's thinning and inner displacements and each slab's far face, which DFT holds as they are. r²SCAN+rVV10 in our DFT code (PAW, 480 eV, dipole correction) relaxed up to 6 Å on each side of the interface, and the same atoms of each slab alone, for up to three pairs of endings. The values are those of the pair with the highest work of separation less the cost of its two cuts, which is the potential's less what the bare slabs gain in DFT.", "check_against_measurements": {"summary": "The works were compared with published values for 30 pairs. The 6 pairs of solid elements, whose values rest on estimated surface energies, were 0.27 J/m² off (root mean square), but the 24 of a metal on a carbide, nitride or boride, mostly measured as liquid drops and then raised by 28% (the median by which the solid metals' calculated surface energies exceed their liquids' measured surface tensions), were 1.3 J/m² too high on average, and their differences hardly beat predicting none (1.15 against 1.26 J/m²). The work functions of 41 faces, nearly all of elements, were 0.31 eV off, and 0.11 eV too low on average. Works between other compounds, and the distance, are unchecked. About a fifth of the library was added after this comparison: most of its magnets, ordered alloys and semimetals, every crystal of over 24 atoms, and those with Pr, Nd or a noble gas.", "properties": {"work of separation": {"bar": "missed, with an error in a change of 1.18 J/m², against a bar of 0.45 and 1.44 for predicting no change", "least_change_taken_as_resolved": "1.45 J/m²"}, "contact potential": {"bar": "missed, with an error in a change of 0.41 eV, against a bar of 0.30 and 0.82 for predicting no change", "least_change_taken_as_resolved": "0.45 eV"}}}, "warnings": ["Nothing tests how far the two crystals would react in time, or whether this interface could be grown. Other faces, endings or oxygen contents can give very different values."], "substrate": {"formula": "MoP", "space_group": "P-6m2", "lattice_lengths_A": [3.229, 3.229, 3.18], "face": "(10-11)", "cells_in_the_ending": 1, "outer_planes_before_relaxing": "Mo, P at 0.4 Å, Mo at 2.1 Å, P at 2.5 Å", "on_the_relaxed_bare_face": "each element's outermost atom lies at a depth of 0.0 Å for P and 0.0 Å for Mo", "bare_work_function_eV": 4.44}, "film": {"formula": "PtSi", "space_group": "Pnma", "lattice_lengths_A": [5.611, 3.606, 5.932], "face": "(011)", "cells_in_the_ending": 1, "outer_planes_before_relaxing": "Si₂, Pt₂ at 0.9 Å, Pt₂ at 1.2 Å, Si₂ at 2.1 Å", "on_the_relaxed_bare_face": "each element's outermost atom lies at a depth of 0.0 Å for Si and 0.9 Å for Pt", "note": "The lattice lengths are the unstrained crystal's, and the bare levels the strained film's.", "bare_work_function_eV": 5.03}, "fit": "3 cells of PtSi(011) on 9 of MoP(10-11), with [11-1] along [4-51-3], in 123.1 Å² and 204 atoms; the film is strained by +3.2% and +2.1% in the plane and −2.1% along its normal", "values": {"work_of_separation_J_per_m2": 2.74, "shortest_distance_across_A": 2.27, "contact_potential_eV": 0.58}, "standard_errors": {}, "definitions": {"work_of_separation_J_per_m2": "The energy to part the interface into two relaxed slabs, with the film still strained.", "shortest_distance_across_A": "The shortest distance between an atom of the substrate and one of the film.", "contact_potential_eV": "The film's work function less the substrate's, on the bare faces that join."}, "search": ["the learned potential PET-MAD, with D3's dispersion, relaxed 32 placings, and has a work of separation of 2.91 J/m² for this one", "MoP ends, before relaxing and in one cell of its face, in Mo, P at 0.4 Å, Mo at 2.1 Å, P at 2.5 Å", "PtSi ends, before relaxing and in one cell of its face, in Si₂, Pt₂ at 0.9 Å, Pt₂ at 1.2 Å, Si₂ at 2.1 Å"], "other_endings": [], "bonding": "shortest distance across 2.27 Å (Si–P, the film's atom first); contacts within 1.17 times their covalent radii and 0.7 Å of both atoms' shortest: Si–P 2.4 per nm² at 2.27–2.53 Å, Si–Mo 9.8 per nm² at 2.40–2.94 Å, Pt–P 0.8 per nm² at 2.55 Å, Pt–Mo 8.9 per nm² at 2.82–3.27 Å", "structure": {"cell_A": [[-8.073, -4.235, 0.0], [4.844, -12.704, 0.0], [0.0, 0.0, 38.4]], "symbols": "P Mo P Mo P Mo P Mo P Mo P Mo P Mo P Mo P Mo P Mo P Mo P Mo P Mo P Mo P Mo P Mo P Mo P Mo P Mo P Mo P Mo P Mo P Mo P Mo P Mo P Mo P Mo P Mo P Mo P Mo P Mo P Mo P Mo P Mo P Mo P Mo P Mo P Mo P Mo P Mo P Mo P Mo P Mo P Mo P Mo P Mo P Mo P Mo P Mo P Mo P Mo P Mo P Mo P Mo Si Si Pt Pt Pt Pt Si Si Si Si Pt Pt Pt Pt Si Si Si Si Pt Pt Pt Pt Si Si Si Si Pt Pt Pt Pt Si Si Si Si Pt Pt Pt Pt Si Si Si Si Pt Pt Pt Pt Si Si Si Si Pt Pt Pt Pt Si Si Si Si Pt Pt Pt Pt Si Si Si Si Pt Pt Pt Pt Si Si Si Si Pt Pt Pt Pt Si Si Si Si Pt Pt Pt Pt Si Si Si Si Pt Pt Pt Pt Si Si", "substrate_atoms": 108, "positions_from_the_learned_potential_A": [[-1.62, -3.06, 7.64], [3.23, -13.32, 8.15], [1.61, -13.97, 9.78], [-1.62, -3.1, 10.14], [-3.23, -3.7, 11.87], [1.61, -13.98, 12.23], [-1.61, -1.87, 13.95], [-3.22, -3.69, 14.29], [1.63, -12.76, 16.1], [-1.59, -1.86, 16.36], [-3.22, -2.47, 18.01], [-4.69, -4.3, 18.36], [-0.0, -7.3, 7.64], [-0.0, -4.85, 8.15], [-1.62, -5.5, 9.78], [-0.0, -7.33, 10.14], [-1.62, -7.93, 11.87], [-1.62, -5.51, 12.23], [-0.0, -6.11, 14.0], [-1.61, -7.93, 14.33], [-1.58, -4.32, 15.98], [0.01, -6.11, 16.47], [-1.6, -6.74, 18.33], [-3.21, -8.61, 18.46], [-6.46, -7.3, 7.64], [-6.46, -4.85, 8.15], [-0.0, -1.26, 9.78], [-6.46, -7.33, 10.14], [-0.0, -3.7, 11.87], [-0.0, -1.28, 12.23], [-6.45, -6.1, 13.98], [0.02, -3.69, 14.31], [0.01, -0.06, 16.09], [-6.45, -6.08, 16.42], [-0.05, -2.44, 18.22], [-1.67, -4.29, 18.32], [-4.85, -3.06, 7.64], [-0.0, -13.32, 8.15], [-1.62, -13.97, 9.78], [-4.85, -3.1, 10.14], [-6.46, -3.7, 11.87], [-1.62, -13.98, 12.23], [0.0, -14.58, 13.95], [-6.46, -3.69, 14.31], [-1.64, -12.77, 16.07], [-0.0, -14.56, 16.35], [-1.58, -15.3, 18.06], [0.01, -0.06, 18.52], [1.61, -11.53, 7.64], [1.61, -9.09, 8.15], [-0.0, -9.73, 9.78], [1.61, -11.57, 10.14], [-0.0, -12.17, 11.87], [-0.0, -9.75, 12.23], [1.61, -10.36, 13.98], [-0.0, -12.16, 14.33], [-0.01, -8.52, 16.08], [1.6, -10.35, 16.41], [-0.03, -11.13, 18.16], [-1.72, -12.9, 18.45], [-4.85, -11.53, 7.64], [-4.85, -9.09, 8.15], [1.61, -5.5, 9.78], [-4.85, -11.57, 10.14], [1.61, -7.93, 11.87], [1.61, -5.51, 12.23], [-4.85, -10.34, 13.99], [1.59, -7.92, 14.31], [1.62, -4.29, 16.08], [-4.85, -10.33, 16.45], [1.64, -6.7, 18.4], [0.08, -8.67, 18.45], [-3.23, -7.3, 7.64], [-3.23, -4.85, 8.15], [-4.85, -5.5, 9.78], [-3.23, -7.33, 10.14], [-4.85, -7.93, 11.87], [-4.84, -5.51, 12.23], [-3.23, -6.12, 13.97], [-4.85, -7.92, 14.32], [-4.82, -4.32, 16.01], [-3.21, -6.13, 16.42], [-4.81, -6.68, 18.23], [1.57, -4.2, 18.45], [-3.23, -15.76, 7.64], [-3.23, -13.32, 8.15], [3.23, -9.73, 9.78], [-3.23, -15.8, 10.14], [3.23, -12.17, 11.87], [3.23, -9.75, 12.23], [-3.23, -14.59, 13.96], [3.23, -12.16, 14.32], [3.2, -8.51, 15.98], [-3.24, -14.58, 16.38], [3.22, -10.99, 18.22], [1.62, -12.84, 18.5], [-1.62, -11.53, 7.64], [-1.62, -9.09, 8.15], [-3.23, -9.73, 9.78], [-1.62, -11.57, 10.14], [-3.23, -12.17, 11.87], [-3.23, -9.75, 12.23], [-1.61, -10.35, 13.98], [-3.23, -12.16, 14.31], [-3.23, -8.54, 16.07], [-1.62, -10.36, 16.43], [-3.24, -11.02, 18.27], [3.25, -8.58, 18.28], [0.81, -7.22, 30.76], [-2.54, -5.7, 30.74], [-5.5, -9.93, 30.0], [-1.45, -7.79, 30.01], [-0.31, -5.16, 29.79], [-4.32, -7.17, 29.78], [-6.6, -7.85, 29.14], [-2.15, -3.64, 29.13], [-0.89, -6.83, 27.9], [-5.33, -11.04, 27.9], [0.87, -5.37, 27.08], [-3.15, -7.44, 27.08], [-2.01, -4.7, 26.88], [-6.06, -6.94, 26.89], [-0.23, -3.22, 26.04], [-4.97, -8.99, 26.04], [-2.65, -6.49, 24.92], [1.0, -6.42, 24.92], [-0.9, -4.98, 24.16], [2.1, -8.46, 24.15], [-4.83, -9.97, 23.88], [0.24, -2.29, 23.87], [-2.04, -2.88, 23.02], [1.34, -4.34, 23.09], [2.59, -7.56, 21.95], [-0.81, -6.01, 21.98], [-3.74, -10.17, 21.18], [0.22, -8.15, 21.33], [1.51, -5.58, 21.03], [-1.52, -1.89, 20.89], [-4.86, -8.16, 20.33], [-0.35, -4.14, 20.34], [-0.26, -12.86, 30.76], [-3.62, -11.34, 30.74], [1.5, -11.34, 30.0], [-2.53, -13.44, 30.01], [-1.39, -10.8, 29.79], [2.68, -8.59, 29.78], [0.4, -9.26, 29.14], [-3.23, -9.29, 29.13], [-1.97, -12.48, 27.9], [1.66, -12.46, 27.9], [-0.2, -11.02, 27.08], [-4.23, -13.08, 27.08], [-3.09, -10.35, 26.88], [0.94, -8.35, 26.89], [-1.31, -8.87, 26.04], [2.02, -10.4, 26.04], [-3.72, -12.15, 24.91], [-0.09, -12.06, 24.9], [-1.96, -10.68, 24.09], [1.0, -14.11, 24.1], [2.11, -11.41, 23.81], [-0.8, -7.98, 23.93], [-3.09, -8.45, 23.08], [0.22, -10.05, 22.98], [1.46, -13.14, 21.87], [-1.88, -11.64, 21.85], [3.08, -11.63, 20.98], [-0.8, -13.75, 21.21], [0.27, -11.06, 20.66], [-2.58, -7.32, 21.02], [2.03, -9.42, 20.21], [-1.59, -9.44, 20.23], [-6.19, -5.8, 30.76], [3.38, -12.76, 30.74], [-4.42, -4.28, 30.0], [-0.38, -2.14, 30.01], [-2.46, -16.45, 29.79], [1.6, -14.23, 29.78], [-0.68, -14.91, 29.14], [3.77, -10.7, 29.13], [0.18, -1.19, 27.9], [-4.26, -5.4, 27.9], [-6.12, -3.96, 27.08], [-2.08, -1.79, 27.08], [3.91, -11.76, 26.88], [-0.14, -14.0, 26.89], [-2.38, -14.52, 26.04], [-3.9, -3.34, 26.04], [-1.6, -0.88, 24.9], [-6.03, -4.97, 24.9], [-3.13, -16.29, 24.11], [-4.93, -7.0, 24.11], [-3.79, -4.33, 23.83], [-1.88, -13.61, 23.9], [-4.18, -14.18, 23.03], [-0.88, -15.67, 23.06], [-4.51, -6.02, 21.87], [0.15, -0.39, 21.89], [-2.83, -4.46, 21.01], [-6.78, -6.78, 21.15], [-5.8, -4.04, 20.93], [-3.65, -13.14, 20.91], [-3.94, -2.45, 20.17], [-2.62, -15.12, 20.13]], "relaxed_positions_A": [[-1.62, -3.06, 7.64], [3.23, -13.32, 8.15], [1.61, -13.97, 9.78], [-1.62, -3.1, 10.14], [-3.23, -3.7, 11.87], [1.61, -13.98, 12.23], [-1.61, -1.85, 13.96], [-3.22, -3.67, 14.3], [1.62, -12.71, 16.1], [-1.6, -1.83, 16.38], [-3.22, -2.42, 18.05], [-4.69, -4.25, 18.41], [-0.0, -7.3, 7.64], [-0.0, -4.85, 8.15], [-1.62, -5.5, 9.78], [-0.0, -7.33, 10.14], [-1.62, -7.93, 11.87], [-1.62, -5.51, 12.23], [0.0, -6.09, 14.0], [-1.6, -7.91, 14.34], [-1.59, -4.26, 15.99], [0.01, -6.07, 16.46], [-1.59, -6.68, 18.31], [-3.2, -8.55, 18.48], [-6.46, -7.3, 7.64], [-6.46, -4.85, 8.15], [-0.0, -1.26, 9.78], [-6.46, -7.33, 10.14], [-0.0, -3.7, 11.87], [-0.0, -1.28, 12.23], [-6.45, -6.08, 13.99], [0.02, -3.67, 14.31], [0.01, -0.01, 16.09], [-6.45, -6.04, 16.44], [-0.04, -2.4, 18.2], [-1.68, -4.25, 18.35], [-4.85, -3.06, 7.64], [-0.0, -13.32, 8.15], [-1.62, -13.97, 9.78], [-4.85, -3.1, 10.14], [-6.46, -3.7, 11.87], [-1.62, -13.98, 12.23], [0.0, -14.56, 13.96], [-6.45, -3.66, 14.32], [-1.63, -12.72, 16.06], [-0.01, -14.53, 16.38], [-1.57, -15.26, 18.08], [0.01, 0.01, 18.53], [1.61, -11.53, 7.64], [1.61, -9.09, 8.15], [-0.0, -9.73, 9.78], [1.61, -11.57, 10.14], [-0.0, -12.17, 11.87], [-0.0, -9.75, 12.23], [1.61, -10.33, 13.99], [-0.01, -12.14, 14.32], [0.0, -8.48, 16.09], [1.61, -10.3, 16.45], [-0.04, -11.07, 18.23], [-1.73, -12.86, 18.47], [-4.85, -11.53, 7.64], [-4.85, -9.09, 8.15], [1.61, -5.5, 9.78], [-4.85, -11.57, 10.14], [1.61, -7.93, 11.87], [1.61, -5.51, 12.23], [-4.85, -10.32, 14.0], [1.59, -7.9, 14.31], [1.62, -4.23, 16.08], [-4.84, -10.29, 16.44], [1.65, -6.66, 18.34], [0.08, -8.59, 18.5], [-3.23, -7.3, 7.64], [-3.23, -4.85, 8.15], [-4.85, -5.5, 9.78], [-3.23, -7.33, 10.14], [-4.85, -7.93, 11.87], [-4.84, -5.51, 12.23], [-3.23, -6.1, 13.98], [-4.84, -7.9, 14.33], [-4.82, -4.27, 16.02], [-3.2, -6.08, 16.43], [-4.81, -6.65, 18.25], [1.58, -4.18, 18.5], [-3.23, -15.76, 7.64], [-3.23, -13.32, 8.15], [3.23, -9.73, 9.78], [-3.23, -15.8, 10.14], [3.23, -12.17, 11.87], [3.23, -9.75, 12.23], [-3.23, -14.56, 13.98], [3.23, -12.14, 14.32], [3.2, -8.47, 15.98], [-3.24, -14.55, 16.41], [3.22, -10.95, 18.23], [1.64, -12.78, 18.53], [-1.62, -11.53, 7.64], [-1.62, -9.09, 8.15], [-3.23, -9.73, 9.78], [-1.62, -11.57, 10.14], [-3.23, -12.17, 11.87], [-3.23, -9.75, 12.23], [-1.61, -10.32, 14.0], [-3.23, -12.13, 14.32], [-3.22, -8.5, 16.07], [-1.6, -10.32, 16.46], [-3.23, -10.96, 18.31], [3.29, -8.54, 18.3], [0.82, -7.16, 30.86], [-2.53, -5.64, 30.84], [-5.49, -9.87, 30.1], [-1.44, -7.73, 30.11], [-0.3, -5.1, 29.88], [-4.31, -7.12, 29.88], [-6.59, -7.8, 29.23], [-2.14, -3.59, 29.23], [-0.88, -6.78, 28.0], [-5.32, -10.99, 28.0], [0.89, -5.31, 27.18], [-3.14, -7.38, 27.18], [-2.0, -4.64, 26.98], [-6.05, -6.88, 26.99], [-0.22, -3.17, 26.14], [-4.96, -8.93, 26.13], [-2.68, -6.4, 25.02], [0.95, -6.37, 25.01], [-0.93, -4.93, 24.21], [2.07, -8.38, 24.17], [-4.9, -9.89, 23.98], [0.21, -2.23, 23.97], [-2.06, -2.85, 23.1], [1.32, -4.24, 23.19], [2.56, -7.48, 21.96], [-0.86, -5.95, 22.01], [-3.78, -10.08, 21.32], [0.21, -8.08, 21.37], [1.48, -5.44, 21.14], [-1.58, -1.87, 21.01], [-4.87, -8.08, 20.33], [-0.38, -4.07, 20.36], [-0.25, -12.8, 30.86], [-3.61, -11.29, 30.84], [1.51, -11.28, 30.1], [-2.52, -13.38, 30.11], [-1.37, -10.75, 29.88], [2.69, -8.53, 29.88], [0.41, -9.21, 29.23], [-3.22, -9.23, 29.23], [-1.96, -12.42, 28.0], [1.68, -12.4, 28.0], [-0.19, -10.96, 27.18], [-4.22, -13.03, 27.18], [-3.08, -10.29, 26.98], [0.95, -8.29, 26.99], [-1.29, -8.81, 26.14], [2.04, -10.34, 26.13], [-3.77, -12.09, 25.0], [-0.13, -12.0, 24.99], [-2.0, -10.64, 24.15], [0.96, -14.01, 24.14], [2.08, -11.32, 23.94], [-0.86, -7.91, 24.01], [-3.12, -8.44, 23.18], [0.21, -9.97, 23.08], [1.43, -13.09, 21.89], [-1.9, -11.55, 21.87], [3.11, -11.57, 21.19], [-0.83, -13.66, 21.28], [0.27, -10.95, 20.76], [-2.62, -7.33, 21.13], [2.06, -9.39, 20.22], [-1.6, -9.39, 20.24], [-6.17, -5.75, 30.86], [3.39, -12.7, 30.84], [-4.41, -4.22, 30.1], [-0.36, -2.09, 30.11], [-2.45, -16.39, 29.88], [1.61, -14.18, 29.88], [-0.67, -14.85, 29.23], [3.78, -10.64, 29.23], [0.19, -1.13, 28.0], [-4.24, -5.34, 28.0], [-6.11, -3.9, 27.18], [-2.06, -1.73, 27.18], [3.92, -11.7, 26.98], [-0.13, -13.94, 26.99], [-2.37, -14.46, 26.14], [-3.88, -3.28, 26.13], [-1.65, -0.79, 24.99], [-6.07, -4.91, 24.99], [-3.14, -16.26, 24.16], [-4.94, -6.92, 24.2], [-3.84, -4.23, 23.92], [-1.95, -13.56, 23.99], [-4.2, -14.14, 23.08], [-0.89, -15.57, 23.1], [-4.53, -5.95, 21.94], [0.14, -0.35, 21.91], [-2.85, -4.44, 21.07], [-6.79, -6.73, 21.23], [-5.83, -3.98, 20.98], [-3.66, -13.05, 20.97], [-3.97, -2.37, 20.19], [-2.64, -15.02, 20.12]], "largest_force_eV_per_A": 0.078}, "run_times": ["structure search with the learned potential PET-MAD and D3 (204 atoms): 222 s on 16 vCPUs (Intel Xeon).", "r²SCAN+rVV10 relaxation of a slab in our DFT code, 3 runs (96 to 204 atoms): 112 to 1,059 s each on 16 vCPUs (AMD EPYC, Intel Xeon).", "r²SCAN+rVV10 single point of a slab in our DFT code (204 atoms): 456 s on 60 vCPUs (AMD EPYC).", "r²SCAN+rVV10 single point of a slab in our DFT code, 2 runs (96 to 108 atoms): 118 to 141 s each on 16 vCPUs (AMD EPYC)."]}